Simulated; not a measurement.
{"formula": "ZnTe", "space_group": "P6_422", "property": "surface energy and band edges", "of": {"face": "(1 0 -1 0)", "termination": "half a plane of Zn2Te2, with ZnTe at 1.85 Å beneath it as cut"}, "method": {"name": "r²SCAN+rVV10 on a slab, with HSE06 for the band edges that are marked so", "program": "dft", "known_error": "In our tests on ten faces, ionisation energies were on average 0.4 eV off in HSE06 and 0.8 in r²SCAN, and up to 1.1 and 1.7 too low (MgO), and seven faces' affinities 0.3 and 0.4 eV off on average, and up to 0.9 and 1.2; the surface energy is untested."}, "notes": ["The cut leaves half of one plane on each side, and a face that ends in a whole plane can have very different values.", "The cut breaks 9.7 Zn–Te (2.68 Å) bonds per nm², for the two new faces together.", "The slab is bare and stoichiometric. A learned potential (PET-OMat) chose its cut and starting positions, from which r²SCAN+rVV10 relaxed it, with its middle held. A reconstruction may have been missed.", "The remaining notes are on the crystal's structure and ground state.", "Without spin–orbit coupling, a narrow gap in r²SCAN+rVV10 of a compound of Sb, Te, Hg or Tl can be too wide as well as too narrow.", "With spin–orbit coupling a gap in r²SCAN+rVV10 is usually too narrow, so it needn't be nearer the real one than the gap without."], "caution": "Some of these results are doubtful; see the notes after them.", "structure": {"cell": {"a": 4.272, "c": 9.674}, "sites": [["Zn", "3c", 0.5, 0, 0], ["Te", "3d", 0.5, 0, 0.5]], "relaxed_in": "r²SCAN+rVV10", "starting_structure": "a calculated one from the Materials Project", "slab": {"atoms": 36, "thickness_A": 22.2, "surface_cell": {"a": 4.27, "b": 9.67, "gamma": 90.0}}}, "values": {"surface_energy_J_per_m2": 0.41, "ionisation_energy_eV": 5.15, "electron_affinity_eV": 4.09, "ionisation_energy_hse06_eV": 5.34, "electron_affinity_hse06_eV": 3.91, "gap_at_face_eV": 1.06, "tensile_surface_stress_averaged_over_directions_N_per_m": 0.3, "outer_atoms_move_out_from_slab_middle_A": {"Te": 0.12, "Zn": -0.73}}, "measured": ["Measured on ZnTe (F-43m): electron affinity 3.5 eV (300 K).", "Measured on ZnTe (cubic, F-43m): electron affinity 3.5 eV.", "Measured on ZnTe (zincblende, F-43m): electron affinity 3.53 eV (300 K).", "Measured on ZnTe (cubic): ionisation energy 5.76 eV (298 K, photoelectric threshold).", "Measured on ZnTe (F-43m): ionisation energy 5.79 eV.", "Measured on ZnTe (phase not stated): ionisation energy 5.76 eV (photothreshold).", "Measured on ZnTe (F-43m): surface energy 0.56 J/m² ((110) face, fracture energy, fracture experiments)."], "ground_state": {"method": "r²SCAN+rVV10", "program": "dft", "energy_above_hull_meV_per_atom": 141, "magnetic_order": "none"}, "notes_on_the_results": {"notes": ["Relaxing moves Zn atoms by up to 1.0 Å, so the values are of a face that has rearranged, and may no longer end as it was cut.", "The values leave out spin–orbit coupling, which takes the crystal's gap from 1.06 to 0.92 eV, and can move both band edges.", "The remaining notes are on the crystal's structure and ground state.", "The crystal's relaxation began in space group P3_121 with 6 atoms in the primitive cell, and ended within 0.03 Å of the higher symmetry of space group P6_422.", "The crystal lies 141 meV per atom above another structure of this formula, a measured one (COD 1540181) in space group F-43m."]}, "run_times": {"this_property": ["The learned potential PET-OMat, first guess at the structure, which DFT may not use (6 atoms): 11 s on 4 vCPUs (AMD EPYC).", "The learned potential PET-OMat, screening and relaxations of candidate slabs, 3 runs (at most 128 atoms): from 53 s (1 face) to 5.8 min (13 faces) on 16 vCPUs, summing to 8.5 min.", "r²SCAN+rVV10 relaxation in a fixed cell, 8 runs (cell with vacuum): from 22 s (24 atoms, 8 k-points, 5 steps) to 5.0 min (84 atoms, 12 k-points, 9 steps) on 16 vCPUs (AMD EPYC), summing to 11 min.", "r²SCAN+rVV10 single point, 9 runs (cell with vacuum): from 16 s (30 atoms, 10 k-points) to 2.0 min (84 atoms, 14 k-points) on 16 vCPUs (AMD EPYC), summing to 6.3 min.", "r²SCAN+rVV10 single point, 6 runs: from 13 s (6 atoms, 90 k-points) to 55 s (12 atoms, 140 k-points) on 4 vCPUs (AMD EPYC), summing to 2.6 min.", "r²SCAN+rVV10 single point with band energies, 4 runs (cell with vacuum): from 64 s (36 atoms, 15 k-points, bands at 21 k-points) to 4.7 min (84 atoms, 14 k-points, bands at 15 k-points) on 16 vCPUs (AMD EPYC), summing to 10 min.", "r²SCAN+rVV10 single point with band energies, 2 runs (6 atoms, bands at 1 k-point): 6 s (75 k-points) and 7 s (144 k-points) on 4 vCPUs (AMD EPYC).", "HSE06 single point with band energies (6 atoms, 144 k-points, bands at 3 k-points): 44 s on 16 vCPUs (AMD EPYC).", "HSE06 single point, 3 runs (cell with vacuum): from 50 s (24 atoms, 6 k-points) to 3.1 min (60 atoms, 3 k-points) on 16 vCPUs (AMD EPYC), summing to 4.8 min.", "Together these used 11 vCPU-hours.", "These runs were for 4 cuts of its faces together."]}}